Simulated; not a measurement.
{"material": "amorphous Y₀.₉Mg₀.₁O₁.₄₅ on 4H-SiC", "family": "amorphous insulators on GaN and silicon carbide", "design": {"channel": "4H-SiC", "host": "Y", "guest": "Mg", "share": 0.1, "nitrogen": 0}, "what": "one cell of amorphous Y₀.₉Mg₀.₁O₁.₄₅", "formula": "Mg4Y36O58", "method": "Quenched from the melt with the learned potential PET-MAD, which also gave the vibrations, and relaxed with its cell in r²SCAN (our DFT code). The gap with vibrations is from one snapshot, so its difference from the gap at rest is noisy. A gap is at Γ. It passes over one filled level for every 20 anions, and up to as many empty ones that are spread over fewer than ten atoms. The optical permittivity is from r²SCAN in VASP.", "check_against_measurements": {"summary": "Barriers for holes were compared with 18 photoemission values from three groups, mostly of simple oxides on GaN. A change of insulator within one group's values was 0.63 eV off, against 1.03 eV for predicting no change, but among the metal oxides alone it was hardly better than predicting no change. Barriers for electrons failed the same check (1.6 eV off, no better than no change), and oxynitrides, the interface's own dipole and the other properties are unchecked.", "properties": {"barrier for holes": {"bar": "missed, with an error in a change of 0.63 eV, where 0.5 was allowed and predicting no change gives 1.03", "least_change_taken_as_resolved": "0.65 eV"}}, "failed": {"barrier for electrons": "an error in a change of 1.63 eV, against a bar of 0.50 and 1.60 for predicting no change"}}, "known_limit": "Against 12 measured cases on GaN and SiC, ten of this method's conduction edges were within about 0.8 eV, as often high as low. MgO's was about 3 eV too low, and that of an oxide of Al and Ti 1.5 eV too high. So a change in the barrier for electrons between insulators was no better than predicting none.", "caveats": ["By our own rule, a cell is partly crystallised if its cations' strongest Bragg peak is over half a perfect crystal's. Glassy ones have 0.15 to 0.4 of it, and some lie between.", "The hybrid's gaps of these glasses can miss those of real films by about 2 eV either way. Silica's is 9.9 eV against a measured 8.9 (Afanas'ev and Stesmans, 2000), and MgO's barriers on GaN are 2.3 eV for holes and 0.1 for electrons, against a measured 1.2 and 2.8 (Supardan and colleagues, 2019)."], "quench_ps": 13.8, "partly_crystallised": false, "density_g_cm3": 4.797, "optical_permittivity_zz": 3.714, "gap_ev": {"r2scan": 4.02, "hse06": 5.007, "dielectric_dependent_pbe0": 5.915, "dielectric_dependent_pbe0_with_vibrations": 5.601}, "cations": {"Mg": {"anions_around": 4.5, "median_bond_angstrom": 2.004}, "Y": {"anions_around": 6.278, "median_bond_angstrom": 2.287}}, "largest_force_left_ev_angstrom": 0.047, "structure_from_learned_potential": {"lattice_angstrom": [[11.379, 0.0, 0.0], [0.0, 11.379, 0.0], [0.0, 0.0, 11.379]], "sites_fractional": [["Mg", 0.5042, 0.5919, 0.2149], ["Y", 0.228, 0.9637, 0.2515], ["Mg", 0.4349, 0.9209, 0.9828], ["Y", 0.7243, 0.9589, 0.9179], ["Y", 0.5783, 0.3455, 0.2222], ["O", 0.6249, 0.7454, 0.4337], ["O", 0.642, 0.9943, 0.3199], ["Y", 0.264, 0.7144, 0.0845], ["O", 0.3786, 0.7209, 0.3929], ["O", 0.872, 0.7014, 0.4558], ["O", 0.1719, 0.1859, 0.3666], ["O", 0.1889, 0.2717, 0.61], ["O", 0.5588, 0.8696, 0.8606], ["Y", 0.2289, 0.589, 0.3494], ["O", 0.1621, 0.7646, 0.2403], ["O", 0.3994, 0.0703, 0.8802], ["O", 0.1265, 0.2235, 0.8999], ["O", 0.9037, 0.9414, 0.4769], ["Y", 0.4442, 0.4588, 0.9571], ["O", 0.4543, 0.8345, 0.6271], ["Y", 0.1146, 0.4109, 0.9293], ["O", 0.8597, 0.2796, 0.784], ["Mg", 0.1341, 0.34, 0.4374], ["O", 0.1278, 0.7096, 0.4778], ["Y", 0.2637, 0.171, 0.7833], ["O", 0.1495, 0.4123, 0.2748], ["Y", 0.0307, 0.9593, 0.6361], ["Y", 0.7473, 0.8413, 0.546], ["O", 0.8486, 0.4674, 0.6065], ["O", 0.9242, 0.1834, 0.2231], ["O", 0.221, 0.0091, 0.6709], ["O", 0.5824, 0.4981, 0.0945], ["O", 0.096, 0.4757, 0.5297], ["Y", 0.4963, 0.5987, 0.4895], ["O", 0.0292, 0.9682, 0.2259], ["Y", 0.5346, 0.1788, 0.9716], ["Y", 0.5115, 0.8577, 0.2982], ["Y", 0.0069, 0.8115, 0.3611], ["O", 0.8849, 0.7412, 0.2156], ["O", 0.5634, 0.601, 0.8751], ["Y", 0.9618, 0.3719, 0.238], ["O", 0.4253, 0.3064, 0.0804], ["O", 0.1402, 0.9586, 0.4526], ["O", 0.5956, 0.3468, 0.8688], ["Y", 0.1695, 0.6877, 0.8259], ["Y", 0.7425, 0.0947, 0.1876], ["Y", 0.7203, 0.5366, 0.7399], ["Y", 0.7832, 0.1257, 0.6801], ["O", 0.7991, 0.5252, 0.9161], ["O", 0.8132, 0.7894, 0.9549], ["Y", 0.9836, 0.6187, 0.5858], ["O", 0.4342, 0.1566, 0.6162], ["O", 0.6947, 0.2339, 0.3317], ["O", 0.0837, 0.4975, 0.7647], ["O", 0.3286, 0.7861, 0.9082], ["O", 0.6855, 0.2488, 0.0864], ["Y", 0.7503, 0.6506, 0.3131], ["Y", 0.5706, 0.1276, 0.4403], ["Y", 0.789, 0.3414, 0.9477], ["O", 0.8733, 0.0245, 0.0342], ["O", 0.0913, 0.7488, 0.987], ["O", 0.651, 0.0076, 0.5847], ["O", 0.2098, 0.1206, 0.1342], ["O", 0.338, 0.4843, 0.4729], ["Y", 0.2746, 0.1113, 0.5079], ["Y", 0.9582, 0.8413, 0.0817], ["Y", 0.6854, 0.6484, 0.0125], ["Y", 0.5052, 0.9981, 0.7148], ["O", 0.4418, 0.2386, 0.3291], ["O", 0.5869, 0.5056, 0.3491], ["O", 0.9718, 0.3439, 0.0452], ["O", 0.5576, 0.4985, 0.6412], ["O", 0.0318, 0.7695, 0.7145], ["O", 0.7778, 0.7069, 0.689], ["O", 0.967, 0.1376, 0.6019], ["O", 0.3421, 0.5722, 0.1867], ["O", 0.6713, 0.255, 0.574], ["Y", 0.767, 0.3742, 0.452], ["Y", 0.2866, 0.8221, 0.5285], ["Mg", 0.8816, 0.7854, 0.7979], ["Y", 0.9913, 0.3291, 0.6476], ["O", 0.3546, 0.3533, 0.7896], ["O", 0.3775, 0.9785, 0.401], ["O", 0.9528, 0.3042, 0.4337], ["O", 0.3722, 0.8772, 0.1443], ["O", 0.6092, 0.7236, 0.1838], ["O", 0.8534, 0.9508, 0.7474], ["Y", 0.99, 0.1051, 0.3913], ["Y", 0.2892, 0.2713, 0.2215], ["O", 0.6435, 0.1098, 0.8159], ["Y", 0.031, 0.1396, 0.0648], ["Y", 0.5283, 0.314, 0.6929], ["Y", 0.4551, 0.7241, 0.7817], ["Y", 0.2564, 0.4637, 0.6433], ["O", 0.2564, 0.5418, 0.9503], ["O", 0.2987, 0.6542, 0.6799], ["O", 0.6016, 0.0193, 0.0569], ["O", 0.8158, 0.4716, 0.2889]]}, "structure_after_r2scan": {"lattice_angstrom": [[11.135, -0.056, 0.11], [-0.056, 11.45, 0.019], [0.11, 0.019, 11.473]], "sites_fractional": [["Mg", 0.5048, 0.5904, 0.2197], ["Y", 0.2311, 0.9663, 0.25], ["Mg", 0.4331, 0.9227, 0.9809], ["Y", 0.723, 0.9632, 0.9162], ["Y", 0.5823, 0.346, 0.2231], ["O", 0.6242, 0.7464, 0.4288], ["O", 0.6455, 0.9943, 0.3185], ["Y", 0.2641, 0.7142, 0.0847], ["O", 0.38, 0.7228, 0.394], ["O", 0.8703, 0.7009, 0.4554], ["O", 0.1696, 0.1907, 0.3672], ["O", 0.1907, 0.2739, 0.6071], ["O", 0.5583, 0.8728, 0.8566], ["Y", 0.2268, 0.5937, 0.3517], ["O", 0.1647, 0.7647, 0.2436], ["O", 0.3956, 0.0702, 0.8785], ["O", 0.1217, 0.2059, 0.8953], ["O", 0.9008, 0.9407, 0.4781], ["Y", 0.4476, 0.4608, 0.9624], ["O", 0.4627, 0.8301, 0.6251], ["Y", 0.1339, 0.3954, 0.9229], ["O", 0.8571, 0.2799, 0.7822], ["Mg", 0.1343, 0.3447, 0.4388], ["O", 0.1261, 0.7173, 0.4806], ["Y", 0.2608, 0.1632, 0.7762], ["O", 0.1498, 0.4163, 0.2788], ["Y", 0.0283, 0.9557, 0.6319], ["Y", 0.7392, 0.84, 0.5455], ["O", 0.8449, 0.4684, 0.6069], ["O", 0.9255, 0.1819, 0.2235], ["O", 0.2263, 0.9996, 0.6619], ["O", 0.587, 0.4981, 0.099], ["O", 0.0971, 0.4799, 0.5323], ["Y", 0.4953, 0.6014, 0.4939], ["O", 0.0318, 0.9684, 0.2189], ["Y", 0.5301, 0.1804, 0.9721], ["Y", 0.5138, 0.8562, 0.2952], ["Y", 0.0065, 0.8147, 0.3594], ["O", 0.8852, 0.7438, 0.2153], ["O", 0.5645, 0.6036, 0.8811], ["Y", 0.9643, 0.369, 0.2354], ["O", 0.4269, 0.309, 0.0842], ["O", 0.139, 0.9637, 0.446], ["O", 0.5976, 0.3514, 0.8694], ["Y", 0.1656, 0.6814, 0.8294], ["Y", 0.7425, 0.0957, 0.1843], ["Y", 0.7146, 0.5318, 0.7444], ["Y", 0.783, 0.1258, 0.6774], ["O", 0.8034, 0.5258, 0.914], ["O", 0.8108, 0.7935, 0.9537], ["Y", 0.9814, 0.6216, 0.5855], ["O", 0.4306, 0.1567, 0.6192], ["O", 0.6964, 0.2347, 0.3313], ["O", 0.0881, 0.4872, 0.7677], ["O", 0.3282, 0.7848, 0.9072], ["O", 0.6867, 0.2491, 0.0839], ["Y", 0.7517, 0.6488, 0.313], ["Y", 0.5711, 0.1255, 0.4392], ["Y", 0.7965, 0.3428, 0.948], ["O", 0.871, 0.0255, 0.0345], ["O", 0.0924, 0.7494, 0.9899], ["O", 0.6505, 0.0098, 0.5832], ["O", 0.2167, 0.1248, 0.1371], ["O", 0.3378, 0.4875, 0.471], ["Y", 0.2744, 0.1138, 0.503], ["Y", 0.9563, 0.8434, 0.0793], ["Y", 0.6904, 0.6475, 0.015], ["Y", 0.5014, 0.9967, 0.7141], ["O", 0.4409, 0.2382, 0.3324], ["O", 0.5878, 0.5061, 0.3537], ["O", 0.9831, 0.3404, 0.0435], ["O", 0.5456, 0.4954, 0.6475], ["O", 0.0279, 0.7658, 0.7169], ["O", 0.7657, 0.7046, 0.6886], ["O", 0.9716, 0.1361, 0.6011], ["O", 0.341, 0.5733, 0.1877], ["O", 0.6708, 0.2551, 0.5736], ["Y", 0.7648, 0.3772, 0.4523], ["Y", 0.2891, 0.826, 0.5304], ["Mg", 0.8718, 0.7848, 0.7942], ["Y", 0.9903, 0.3319, 0.6471], ["O", 0.3446, 0.3476, 0.8], ["O", 0.3832, 0.9803, 0.4019], ["O", 0.9506, 0.3055, 0.4351], ["O", 0.3732, 0.8772, 0.1426], ["O", 0.6109, 0.7221, 0.1839], ["O", 0.8506, 0.9508, 0.7456], ["Y", 0.9869, 0.1075, 0.3932], ["Y", 0.2893, 0.2762, 0.2253], ["O", 0.6393, 0.1138, 0.8134], ["Y", 0.0352, 0.1351, 0.0665], ["Y", 0.5278, 0.309, 0.698], ["Y", 0.4578, 0.7231, 0.7822], ["Y", 0.2607, 0.4631, 0.6438], ["O", 0.2591, 0.5426, 0.9513], ["O", 0.2982, 0.6537, 0.6811], ["O", 0.5959, 0.022, 0.0548], ["O", 0.817, 0.4701, 0.2854]]}, "run_times": ["r²SCAN and HSE06 on the channel's crystal in our DFT code (8 atoms): 8 s on 16 vCPUs (Intel Xeon).", "melt, quench and vibrations of the glass with PET-MAD, 6 runs (98 atoms): 1,147 to 1,421 s each on 4 vCPUs (AMD EPYC, Intel Xeon).", "r²SCAN relaxation of the glass in our DFT code, 6 runs (98 atoms): 162 to 300 s each on 16 vCPUs (AMD EPYC, Intel Xeon).", "levels of the glass in our DFT code, once with HSE06 and twice with dielectric-dependent PBE0, 6 runs (98 atoms): 188 to 278 s each on 16 vCPUs (AMD EPYC).", "melt and quench of the insulator on the channel with PET-MAD, 10 runs (273 atoms): 613 to 1,813 s each on 16 vCPUs (AMD EPYC, Intel Xeon).", "r²SCAN relaxation of the stack in our DFT code, 10 runs (369 atoms): 160 to 442 s each on 16 vCPUs (AMD EPYC, Intel Xeon)."]}